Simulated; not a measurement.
{"formula": "Na3SiO3(OH)·H2O", "space_group": "P2_1/c", "property": "orbital make-up of the electronic states", "method": {"name": "r²SCAN, with Löwdin's projections of the states", "program": "our DFT code", "known_error": "In our tests on 61 crystals, our DFT code and VASP agreed within 0.05 eV on a centre and 1 point on a share nine times in ten, but another choice of orbitals often changes a share by 10 to 60% of itself, and typically moves a centre by 0.1 eV, or by 0.3 for an early metal's d and 0.7 for a metal's p."}, "notes": ["Our DFT code projects the states on free atoms' orbitals, made orthogonal by Löwdin's method, and our own script averages over energy, so counts and shares are approximate.", "A shell's centre is the mean energy of the middle 80% of its filled states, over all its element's atoms, and its marks are the means around their 10% and 90% points. Its count includes its share of the bonds, so a formally empty shell has one too.", "What a shell has below the lowest energy that is counted, as in the 2s bands of N, O and F, is left out, so its count can be short.", "Energies are from the valence-band top, and states are counted down to −12 eV. A shell may have gaps between its marks, so its centre is a mean and needn't be a level. Weight in a distant band can pull a mark far out, and the centre too.", "The shares of the highest filled and the lowest empty state are means over any states that are degenerate with them. Those within 0.3 eV can differ, since a flatter band nearby can outweigh that state.", "The remaining notes are on the crystal's structure and ground state.", "The gap in r²SCAN is typically 20 to 30% too narrow, by our tests."], "caution": "Some of these results are doubtful; see the notes after them.", "structure": {"cell": {"a": 7.826, "b": 5.939, "c": 11.108, "beta": 105.38}, "sites": [["Na", "4e", 0.0204, 0.2437, 0.0607], ["Na", "4e", 0.2459, 0.0127, 0.8331], ["Na", "4e", 0.3999, 0.1923, 0.5671], ["H", "4e", 0.0136, 0.6165, 0.1726], ["H", "4e", 0.158, 0.026, 0.285], ["H", "4e", 0.4257, 0.0944, 0.3314], ["Si", "4e", 0.3095, 0.7092, 0.636], ["O", "4e", 0.0704, 0.1511, 0.2768], ["O", "4e", 0.1892, 0.5627, 0.1084], ["O", "4e", 0.2309, 0.5126, 0.537], ["O", "4e", 0.3355, 0.6384, 0.7817], ["O", "4e", 0.4873, 0.2275, 0.3819]], "relaxed_in": "r²SCAN", "starting_structure": "a measured one from the Crystallography Open Database"}, "values": {"filled_shells": {"H 1s": {"electrons_per_atom": 0.4, "centre_eV": -6.87, "lower_mark_eV": -7.8, "upper_mark_eV": -3.6}, "Si 3p": {"electrons_per_atom": 0.9, "centre_eV": -3.29, "lower_mark_eV": -6.0, "upper_mark_eV": -1.6}, "O 2p": {"electrons_per_atom": 5.2, "centre_eV": -2.27, "lower_mark_eV": -6.1, "upper_mark_eV": -0.4}}, "shares_within_0.3_eV_of_the_valence_band_top_percent": {"O 2p": 98, "the rest": 2}, "shares_within_0.3_eV_of_the_conduction_band_bottom_percent": {"H 1s": 4, "O 2p": 2, "the rest": 93}, "shares_of_the_highest_filled_state_percent": {"O 2p": 98, "the rest": 1}, "shares_of_the_lowest_empty_state_percent": {"H 1s": 4, "the rest": 95}}, "ground_state": {"method": "r²SCAN", "program": "our DFT code", "energy_above_hull_meV_per_atom": 1, "magnetic_order": "none"}, "notes_on_the_results": {"notes": ["The rest of the states lies in shells that aren't named, such as most elements' outer s, or in no orbital, as between the atoms. At the conduction-band bottom it is so large that the named shells are a poor description. Most metals' empty p shells aren't projected on, so their neighbours' counts and shares take in part of that weight."]}, "run_times": {"this_property": ["Our DFT code, r²SCAN single point with density of states (48 atoms, 60 k-points, 480-point k-mesh for the density of states): 85 s on 16 vCPUs (AMD EPYC)."]}}